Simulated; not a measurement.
{"formula": "C12H15NOS", "space_group": "P-1", "property": "refractive index and optical absorption", "method": {"name": "r²SCAN+rVV10 by independent particles, moved to HSE06's gap, without excitons, local fields, phonons or spin–orbit coupling", "program": "dft", "known_error": "In our tests on three crystals of molecules or rare-gas atoms the refractive index was 6 to 9% too high, partly because their relaxed cells are denser than the measured ones."}, "notes": ["Local fields, which are strong in a molecule or a molecular ion, would lower the index most along its bonds, and can halve the birefringence, though they hardly changed a carbonate's.", "The onsets rest on HSE06's gap, which is too narrow in such crystals, and leave out excitons, which lower a real edge and so take back much of that error, or reverse it. In our two tests, that gap lay 0.3 and 0.4 eV above the measured edge of absorption.", "Coordinates of k are in the reciprocal axes of the conventional cell.", "The remaining notes are on the crystal's structure and ground state.", "In a crystal of molecules, the gap in r²SCAN+rVV10 was typically 35 to 45% narrower than by G₀W₀ in our tests."], "structure": {"cell": {"a": 7.769, "b": 7.655, "c": 10.144, "alpha": 111.36, "beta": 107.07, "gamma": 92.82}, "sites": [["C", "2i", 0.0096, 0.2702, 0.0354], ["C", "2i", 0.12, 0.155, 0.9634], ["C", "2i", 0.1532, 0.6913, 0.0408], ["C", "2i", 0.2358, 0.6912, 0.6283], ["C", "2i", 0.261, 0.5714, 0.9547], ["C", "2i", 0.2938, 0.1283, 0.064], ["C", "2i", 0.2864, 0.1811, 0.6212], ["C", "2i", 0.2842, 0.2113, 0.4937], ["C", "2i", 0.3847, 0.7252, 0.419], ["C", "2i", 0.3824, 0.7582, 0.2905], ["C", "2i", 0.4474, 0.2596, 0.4747], ["C", "2i", 0.4526, 0.1968, 0.7283], ["H", "2i", 0.0551, 0.3327, 0.157], ["H", "2i", 0.1073, 0.6647, 0.6466], ["H", "2i", 0.1218, 0.8329, 0.2372], ["H", "2i", 0.1554, 0.1954, 0.4076], ["H", "2i", 0.1606, 0.1412, 0.637], ["H", "2i", 0.1686, 0.4671, 0.8476], ["H", "2i", 0.2667, 0.0842, 0.148], ["H", "2i", 0.3054, 0.8357, 0.7047], ["H", "2i", 0.3176, 0.5849, 0.6461], ["H", "2i", 0.3447, 0.4981, 0.0166], ["H", "2i", 0.3558, 0.0219, -0.0031], ["H", "2i", 0.3525, 0.6589, 0.9299], ["H", "2i", 0.39, 0.2637, 0.1248], ["H", "2i", 0.4439, 0.2864, 0.3766], ["H", "2i", 0.4542, 0.1664, 0.8249], ["O", "2i", 0.0828, 0.0798, 0.8239], ["N", "2i", 0.2129, 0.7601, 0.192], ["S", "2i", 0.1728, 0.6683, 0.4368]], "relaxed_in": "r²SCAN+rVV10", "starting_structure": "a measured one from the Crystallography Open Database"}, "values": {"refractive_index_at_long_wavelengths": 1.85, "electronic_permittivity": 3.41, "refractive_index_at_589_nm": 1.93, "refractive_index_at_589_nm_by_polarisation": {"nearly perpendicular to the ac plane": 1.66, "at 21° from c": 1.94, "at 37° from a": 2.15}, "birefringence_at_long_wavelengths": 0.391, "birefringence_at_589_nm": 0.494, "abbe_number": 12, "onset_of_direct_absorption_at_1_per_μm_eV": 3.32, "onset_above_band_gap_eV": 0.05, "onset_of_direct_absorption_at_10_per_μm_eV": 3.35, "direct_absorption_at_589_nm_per_μm": 0, "efficiency_of_an_ideal_solar_cell_0.5_μm_thick_by_direct_absorption_percent": 2.1}, "ground_state": {"method": "r²SCAN+rVV10", "program": "dft", "energy_above_hull_meV_per_atom": 148, "magnetic_order": "none"}, "notes_on_the_results": {"notes": ["Every transition is moved up by 0.72 eV, which makes the least direct gap 3.32 eV, as in HSE06. The band gap in HSE06 is 3.27 eV, and without phonons nothing is absorbed between the two.", "The transition across r²SCAN+rVV10's least direct gap, at a point near k = (−0.08, 0.11, 0.2), is weak: its Kane energy 2|p|²/m is 0.70 eV, as a mean over polarisations. The first transition at that point whose mean Kane energy is 1 eV or more lies 0.67 eV higher. But absorption is strong just above that gap, so the transition across the least direct gap doesn't describe the edge.", "Some polarisation reaches 1 per μm at 3.32 eV, and at 4.09 eV all of them do, a spread of 0.77 eV. The first polarisation lies at 50° from c and the last at 27° from b, 81° apart.", "Up to 10 eV, the mean ε₂, smoothed by 0.1 eV, has 5 peaks, of which the lowest in energy and the most prominent are 2.8 at 4.3 eV, 2.0 at 4.9 eV, 2.2 at 5.4 eV and 2.3 at 6.3 eV.", "The remaining notes are on the crystal's structure and ground state.", "Its volume ends 5% smaller than in the measured structure from which it began. The calculation leaves out thermal and zero-point expansion."]}, "run_times": {"this_property": ["HSE06 single point with band energies (60 atoms, 3×3×3 k-mesh, bands at 9 k-points): 48 s on 32 vCPUs (Intel Xeon).", "r²SCAN+rVV10 single point with independent-particle optics (60 atoms, 36 k-points, 215 bands, k·p interpolation between the k-points): 41 s on 16 vCPUs (Intel Xeon).", "r²SCAN+rVV10 single point with independent-particle optics (60 atoms, 36 k-points, 1 k-point for the optics, 82 empty bands): 32 s on 16 vCPUs (AMD EPYC).", "Together these used 45 vCPU-minutes."]}}